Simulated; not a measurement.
{"formula": "Li3Sc2AlS6", "space_group": "C2/m", "property": "refractive index and optical absorption", "method": {"name": "r²SCAN by independent particles, moved to HSE06's gap, without excitons, local fields, phonons or spin–orbit coupling", "program": "dft", "known_error": "In our tests on 54 crystals with direct gaps over 1.2 eV, it missed the refractive index measured below the gap by 3% on average, while Abbe numbers were about a quarter too high, and absorption near the edge was often only half the measured."}, "notes": ["The onsets share the error of HSE06's gap. In our tests on 150 semiconductors to which it gave 1 to 4 eV, HSE06 missed the measured gap by 0.3 eV on average, and was up to about 1 eV too narrow in ionic ones.", "Coordinates of k are in the reciprocal axes of the conventional cell.", "The remaining notes are on the crystal's structure and ground state.", "The gap in r²SCAN is typically 20 to 30% too narrow, by our tests."], "structure": {"cell": {"a": 6.291, "b": 10.898, "c": 6.407, "beta": 109.07}, "sites": [["Li", "2a", 0, 0, 0], ["Li", "4g", 0, 0.3359, 0], ["Sc", "4h", 0, 0.1669, 0.5], ["Al", "2d", 0, 0.5, 0.5], ["S", "4i", 0.2598, 0, 0.7322], ["S", "8j", 0.2372, 0.3409, 0.7349]], "relaxed_in": "r²SCAN", "starting_structure": "a calculated one from the Alexandria database"}, "values": {"refractive_index_at_long_wavelengths": 2.42, "electronic_permittivity": 5.88, "refractive_index_at_589_nm": 2.57, "refractive_index_at_589_nm_by_polarisation": {"perpendicular to the ab plane": 2.43, "along a": 2.63, "along b": 2.63}, "birefringence_at_long_wavelengths": 0.147, "birefringence_at_589_nm": 0.199, "abbe_number": 13, "onset_of_direct_absorption_at_1_per_μm_eV": 3.38, "onset_above_band_gap_eV": 0.74, "onset_of_direct_absorption_at_10_per_μm_eV": 3.56, "direct_absorption_at_589_nm_per_μm": 0, "efficiency_of_an_ideal_solar_cell_0.5_μm_thick_by_direct_absorption_percent": 1.5}, "ground_state": {"method": "r²SCAN", "program": "dft", "energy_above_hull_meV_per_atom": 44, "magnetic_order": "none"}, "notes_on_the_results": {"notes": ["Every transition is moved up by 0.65 eV, which makes the least direct gap 3.22 eV, as in HSE06. The band gap in HSE06 is 2.64 eV, and without phonons nothing is absorbed between the two.", "The transition across r²SCAN's least direct gap, at a point near k = (0.26, 1, −0.25), is forbidden or nearly so: its Kane energy 2|p|²/m is under 0.01 eV. The first transition at that point whose mean Kane energy is 1 eV or more lies 0.95 eV higher.", "The polarisations' onsets lie close together: their spread, from where one reaches 1 per μm to where all do, is 0.08 eV.", "Up to 10 eV, the mean ε₂, smoothed by 0.1 eV, has peaks of 5.9 at 4.2 eV and 7.3 at 7.5 eV.", "Sunlight (AM1.5G) offers 4.6 mA/cm² above the band gap of 2.64 eV, of which a film 500 nm thick on a mirror, with no reflection at its front, absorbs 0.7 by direct transitions. With only the radiative loss of a perfect absorber with that gap, a film's efficiency would be 1.5%. With so indirect a gap a real film also absorbs with a phonon's help, as silicon does, and could be far more efficient."]}, "run_times": {"this_property": ["HSE06 single point with band energies (12 atoms, 45 k-points, bands at 9 k-points): 18 s on 16 vCPUs (Intel Xeon).", "r²SCAN single point with independent-particle optics (12 atoms, 100 k-points, 87 bands, k·p interpolation between the k-points): 95 s on 4 vCPUs (Intel Xeon).", "r²SCAN single point with independent-particle optics (12 atoms, 100 k-points, 1 k-point for the optics, 31 empty bands): 28 s on 4 vCPUs (Intel Xeon).", "Together these used 13 vCPU-minutes."]}}